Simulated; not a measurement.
{"formula": "V2Co21B6", "space_group": "Fm-3m", "property": "magnetic ground state among collinear orders", "method": {"name": "r²SCAN", "program": "dft", "known_error": "On metals of V to Ni other than oxides and halides in our tests, it told rightly whether a magnet has a net moment or is an antiferromagnet in 82 of 96, made strong magnets' net moments 14% too large on average, and gave moments to 13 of 22 that have no magnetic order. Its competing phases and elements may have used one too. Put on one zero, their energies agreed within 0.13 meV per atom in nine of ten, but about one magnetic run in fifty ended in another state."}, "notes": ["The moments are spins alone, and a site's is that within a sphere whose radius is about 0.4 of its atom's shortest bond.", "A label such as Co1 counts that element's sites, in the structure's order.", "Moments that are too large can reverse the polarisation's sign, as they do in iron.", "r²SCAN puts the magnetic metals Cr, Fe and Co too low in energy beside many of their compounds, so one that has been made can seem unstable, most of all where that element is among its competing phases.", "In our tests r²SCAN made most magnetic metals' net moments too large, a few by over half. A weak moment can be several times too large, and even a large one may not be real."], "caution": "Some of these results are doubtful; see the notes after them.", "structure": {"cell": {"a": 10.367}, "sites": [["V", "8c", 0.25, 0.25, 0.25], ["Co", "4a", 0, 0, 0], ["Co", "32f", 0.3803, 0.3803, 0.3803], ["Co", "48h", 0, 0.1712, 0.1712], ["B", "24e", 0.2753, 0, 0]], "relaxed_in": "r²SCAN", "starting_structure": "a calculated one from the Materials Project"}, "values": {"magnetic_order": "ferrimagnetic", "kind_of_order_is_decided_in_this_method": true, "net_moment_μB_per_formula_unit": 24.97, "magnetisation_T": 1.04, "site_moments_μB": {"V": -0.8, "Co1": 2.1, "Co2": 0.92, "Co3": 1.62, "B": -0.08}, "spin_polarisation_at_fermi_level_percent": -33, "list_of_orders": [{"order": "the ground state's order (spins opposed in none of the Co3–Co3 pairs at 2.31 Å, all of the Co2–V pairs at 2.34 Å, none of the Co2–Co2 pairs at 2.48 Å and none of the Co1–Co3 pairs at 2.51 Å)", "energy_meV_per_magnetic_atom": 0}, {"order": "spins opposed in none of the Co3–Co3 pairs at 2.31 Å, all of the Co2–V pairs at 2.34 Å, none of the Co2–Co2 pairs at 2.48 Å and all of the Co1–Co3 pairs at 2.51 Å", "energy_meV_per_magnetic_atom": 17.8}, {"order": "spins opposed in none of the Co3–Co3 pairs at 2.31 Å, all of the Co2–V pairs at 2.34 Å, none of the Co2–Co2 pairs at 2.48 Å and 5/6 of the Co1–Co3 pairs at 2.51 Å", "energy_meV_per_magnetic_atom": 54}, {"order": "spins opposed in all of the Co3–Co3 pairs at 2.31 Å, all of the Co2–V pairs at 2.34 Å, none of the Co2–Co2 pairs at 2.48 Å and half of the Co1–Co3 pairs at 2.51 Å (0.5 μB on V)", "energy_meV_per_magnetic_atom": 115}]}, "ground_state": {"method": "r²SCAN", "program": "dft", "energy_above_hull_meV_per_atom": 40}, "notes_on_the_results": {"notes": ["By their coarse meshes of k-points, the list's energies can be several meV off.", "The polarisation is averaged over about 0.1 eV, and is negative since it favours the minority spin.", "Spins are parallel out to 2.31 Å, and opposed in all of the Co2–V pairs at 2.34 Å and in none of the Co2–Co2 pairs at 2.48 Å.", "This is the lowest state found from 80 collinear starts. The list's distances and energies, per V or Co atom, are from rougher runs with fewer k-points, on the structure relaxed from parallel spins. Some spins of a parallel start turned over by themselves, so there is no relaxed parallel state to compare with. The list leaves out further states, from +25 up."]}}